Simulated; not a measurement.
{"formula": "Zn2Sn2SbP3", "space_group": "C2", "property": "lattice thermal conductivity", "of": {"temperature_K": 600}, "method": {"name": "the phonons' Boltzmann equation with three-phonon, four-phonon and isotope scattering, and wave-like tunnelling between branches, on forces from r²SCAN+rVV10", "program": "The DFT code, phono3py 4.13 and FourPhonon 1.3, with our own scripts for the force constants", "known_error": "In our test of r²SCAN near 300 K on 44 crystals that are bonded in three dimensions, it lay typically 13% above single crystals' measured values and 50% above polycrystals', and one in ten was off by a factor of 2."}, "notes": ["Sb and P are ordered here on sites with like surroundings, over which a real sample may mix them at random. The conductivity is the ordered model's. Scattering by disorder is left out, so the disordered alloy's may be several times lower, above all where it mixes unlike masses.", "The conductivity is a mean over directions, for the perfect lattice as it is at 0 K, whether or not that survives to this temperature.", "The force constants were fitted to the forces in 178 randomly displaced supercells, with Born charges found by perturbation theory with r²SCAN.", "The strongest bonds set the cubic forces' share, which says little of a loosely held atom.", "The carriers' medians are weighted by the heat that each mode carries, and that of the free path needn't be the product of the other two. These medians follow whichever modes still carry the heat, so more scattering can raise them.", "Branches are counted from the lowest at each wavevector.", "The phonons' mesh has 1,210 wavevectors, and a listed mode's share of the heat is that of all its equivalent wavevectors together. The modes nearest Γ also stand for the longer waves that the mesh misses, so their shares, and those of the lowest frequencies, depend on the mesh. The four-phonon rates are sampled at random, so the lifetime and share of a mode that is scattered mostly that way can be far off.", "Tunnelling between branches is in the conductivity, and is left out of the shares of the heat and of the medians.", "The grains' walls are taken to scatter every phonon. The values by axis within one grain have the bulk crystal's tunnelling.", "Wavevectors q are in the reciprocal axes of the conventional cell.", "The values leave out spin–orbit coupling.", "The remaining notes are on the crystal's structure and ground state.", "Without spin–orbit coupling, a narrow gap in r²SCAN+rVV10 of a compound of Sb, Te, Hg or Tl can be too wide as well as too narrow."], "structure": {"cell": {"a": 12.957, "b": 5.784, "c": 5.799, "beta": 116.56}, "sites": [["Zn", "4c", 0.1353, 0, 0.8619], ["Sn", "4c", 0.1284, 0.5349, 0.3912], ["Sb", "2a", 0, 0.2332, 0], ["P", "2b", 0, 0.7947, 0.5], ["P", "4c", 0.25, 0.2703, 0.7678]], "relaxed_in": "r²SCAN+rVV10", "starting_structure": "a calculated one from the Open Quantum Materials Database"}, "values": {"conductivity_W_per_m_K": 8.0, "conductivity_by_axis_W_per_m_K": {"a": 7.8, "b": 7.6, "c": 8.7}, "principal_conductivities_W_per_m_K": [7.6, 7.6, 8.7], "isotopically_pure_conductivity_W_per_m_K": 8.2, "conductivity_in_100_nm_grains_W_per_m_K": 3.9, "conductivity_by_axis_within_one_100_nm_grain_W_per_m_K": {"a": 3.8, "b": 3.9, "c": 4.2}, "frequency_below_which_heat_is_carried_in_100_nm_grains_cm-1": {"50%": 54, "90%": 115}, "percent_of_heat_by_the_lowest_three_branches_in_100_nm_grains": 69, "lattice_thermal_diffusivity_mm2_per_s": 4.8, "isochoric_heat_capacity_MJ_per_m3_K": 1.67, "heat_carriers": {"median_free_path_nm": 100, "median_speed_km_per_s": 2.4, "median_lifetime_ps": 42, "percent_of_heat_capacity_that_carries_half_the_heat": 0.89}, "frequency_below_which_heat_is_carried_cm-1": {"50%": 45, "90%": 87}, "percent_of_heat_by_frequency_cm-1": {"0 to 20": 13, "20 to 40": 27, "40 to 60": 39, "60 to 80": 8, "80 to 100": 6, "100 to 120": 3, "over 120": 4}, "percent_of_heat_by_branch": {"1": 31, "2": 28, "3": 24, "4": 2, "5": 2, "6": 2, "7 to 24": 10}, "modes_that_carry_the_most_heat": [{"branch": 3, "at": "q = (0, 1/11, 0)", "equivalent_wavevectors": 2, "frequency_cm-1": 24, "speed_km_per_s": 4.5, "lifetime_ps": 140, "percent_of_heat": 2.2}, {"branch": 3, "at": "q = (0, 1/11, 1/11)", "equivalent_wavevectors": 4, "frequency_cm-1": 39, "speed_km_per_s": 4.8, "lifetime_ps": 68, "percent_of_heat": 2.2}, {"branch": 3, "at": "q = (1/5, 0, 0)", "equivalent_wavevectors": 2, "frequency_cm-1": 26, "speed_km_per_s": 4.4, "lifetime_ps": 120, "percent_of_heat": 1.9}, {"branch": 3, "at": "q = (1/5, 1/11, 0)", "equivalent_wavevectors": 4, "frequency_cm-1": 38, "speed_km_per_s": 4.6, "lifetime_ps": 61, "percent_of_heat": 1.8}, {"branch": 1, "at": "q = (0, 0, 1/11)", "equivalent_wavevectors": 2, "frequency_cm-1": 15, "speed_km_per_s": 2.9, "lifetime_ps": 240, "percent_of_heat": 1.7}, {"branch": 3, "at": "q = (0, 0, 1/11)", "equivalent_wavevectors": 2, "frequency_cm-1": 28, "speed_km_per_s": 4.7, "lifetime_ps": 86, "percent_of_heat": 1.6}, {"branch": 1, "at": "q = (1/5, 0, −1/11)", "equivalent_wavevectors": 2, "frequency_cm-1": 15, "speed_km_per_s": 2.7, "lifetime_ps": 240, "percent_of_heat": 1.5}, {"branch": 1, "at": "q = (1/5, 0, 0)", "equivalent_wavevectors": 2, "frequency_cm-1": 17, "speed_km_per_s": 2.9, "lifetime_ps": 200, "percent_of_heat": 1.4}], "heat_capacity_weighted_anharmonic_linewidth_percent_of_frequency": 1.4, "cubic_forces_at_classical_thermal_displacements_percent_of_harmonic": 25, "four_phonon_percent_of_heat_carrying_phonons_scattering": 25, "tunnelling_percent_of_conductivity": 1}, "ground_state": {"method": "r²SCAN+rVV10", "program": "dft", "energy_above_hull_meV_per_atom": 32, "magnetic_order": "none"}, "notes_on_the_results": {"notes": ["The direction of the lowest principal value lies along b.", "The conductivity would be 39% higher without four-phonon scattering, and unchanged in the relaxation-time approximation.", "Our own correction for the longest sound waves, which phono3py's mesh samples poorly, gives 12% of the conductivity.", "By the fitted force constants, the lowest optical mode at Γ is 69 cm⁻¹, with 40% of its kinetic energy on Sn, 29% on Zn and 22% on Sb; and the lowest mode of the waves that double the cell, at q = (1/2, 1/2, 1/2), is 49 cm⁻¹, with 45% of its kinetic energy on Sn, 36% on Sb and 11% on Zn.", "A separate calculation of its harmonic spectrum, by frozen waves, found no imaginary mode at its own wavevectors."]}, "run_times": {"this_property": ["Drawing of randomly displaced supercells: 2 s on 4 vCPUs (AMD EPYC).", "r²SCAN+rVV10 single point, 144 runs: from 7 s (32 atoms, 9 k-points) to 17 s (40 atoms, 12 k-points) on 16 vCPUs (AMD EPYC), summing to 27 min.", "r²SCAN+rVV10 single point, 38 runs (24 atoms): from 15 s (9 k-points) to 21 s (12 k-points) on 4 vCPUs (AMD EPYC), summing to 12 min.", "r²SCAN DFPT permittivity and Born charges with their ground state (8 atoms, 200 k-points, further k-points of its own for the field's response): 2.5 min on 16 vCPUs (AMD EPYC).", "phono3py and FourPhonon, phonon Boltzmann transport with three-phonon scattering and randomly sampled four-phonon processes, after a fit of force constants to given forces (8 atoms, 1,210 three-phonon q-points): 4.5 min on 16 vCPUs (AMD EPYC).", "Together these used 10 vCPU-hours."]}}